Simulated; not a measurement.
{"formula": "MnFeZn2", "space_group": "I4/mmm", "property": "Bader charges", "method": {"name": "r²SCAN, with Bader's analysis of the density", "program": "our DFT code", "known_error": "In our tests on over 100 crystals, our DFT code's and VASP's mean charges of an element differed by 0.01 e in the median, and by about 0.3 e at most, in perchlorates, where our DFT code's match a calculation with all the electrons."}, "notes": ["A Bader charge is not an oxidation state: in a salt it's usually smaller, and in an alloy it also counts how the atoms share the space.", "Our own script averages the atoms' charges, and gives any maximum of the density on a bond between two like atoms of a non-metal or metalloid to those atoms.", "Electrons between the atoms, as in an electride, count as an atom's unless the density has a maximum there.", "The remaining notes are on the crystal's structure and ground state.", "r²SCAN puts the magnetic metals Cr, Fe and Co too low in energy beside many of their compounds, so one that has been made can seem unstable, most of all where that element is among its competing phases.", "r²SCAN can give a metal moments that are too large, or that the real one lacks, and can choose the wrong order."], "values": {"mean_charges_e": {"Mn": 0.39, "Fe": 0.0, "Zn": -0.2}, "mean_basin_volumes_Å3": {"Mn": 12.2, "Fe": 13.1, "Zn": 13.5}}, "structure": {"cell": {"a": 3.733, "c": 7.519}, "sites": [["Mn", "2a", 0, 0, 0], ["Fe", "2b", 0, 0, 0.5], ["Zn", "4d", 0, 0.5, 0.25]], "relaxed_in": "r²SCAN", "starting_structure": "a calculated one from the Alexandria database"}, "ground_state": {"method": "r²SCAN", "program": "our DFT code", "energy_above_hull_meV_per_atom": 24, "magnetic_order": "ferromagnetic"}, "run_times": {"this_property": ["Our DFT code, r²SCAN single point with Bader charges (4 atoms, 3,888 k-points, spin-polarised): 70 s on 4 vCPUs (AMD EPYC)."]}}